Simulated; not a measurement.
{"material": "amorphous SiO₂/largely crystalline HfO₂ with an oxide layer of 75% Ta and 25% Li", "family": "dipole layers between amorphous silica and largely crystalline hafnia", "design": {"dopant": "Li", "codopant": "Ta", "share": 75}, "added_cations_1e14_per_cm2": {"Li": 1.81, "Ta": 5.44}, "method": "Learned potentials made this structure. NEP89 quenched the two films, and PET-MAD relaxed them, and then, with every mass set to 25 u, melted the middle of the stack at 5000 K, held it at 3200 K for 4.5 ps, cooled it to 1400 K in 9 ps and then to 100 K, and relaxed it. r²SCAN at 500 eV (PAW, Γ point, dipole correction) then relaxed it for up to 12 steps, towards 0.12 eV/Å. Atoms tagged 0 stayed where the potentials put them, and those tagged 2 moved as one body. The undoped stacks' and crystalline oxides' values were calculated beforehand in the DFT code, with the same PAW files. A threshold shift is the vacuum step of a blank, which is the same stack with a layer of HfO₂, less this stack's.", "check_against_measurements": "This method missed its check: for six elements, differences between mean shifts were 0.32 V off, where 0.25 was allowed and predicting no change gives 0.44. That supports a large change's direction, and not its size. The other quantities are unchecked. No measured shift was compared for Li.", "limits": "There is no silicon channel, gate metal or fixed charge, and the layer was put at the interface by hand. The potentials have no explicit long-range electrostatics. PET-MAD's energies favour large dipoles more than r²SCAN's do, so it probably exaggerates differences between layers. The slab's free faces can set its gap. The melt's height is fixed by an assumed volume for each oxide, which the added thickness mostly repeats.", "note": "This is one small glass. Its step scatters from glass to glass by 0.6 to 1.2 V, depending on the layer, so only the mean of many is a prediction. A state's shares are as the DFT code divides it among the atoms, and another division would give other shares.", "zero_of_the_shifts": "The blank only adds HfO₂ to HfO₂, which should shift nothing, yet its vacuum step lies 0.26 ± 0.05 V from that of the stack with no layer, for an unknown cause. So the zero of these shifts is unsure by about that much, and those from the blank were mostly more negative than the measured ones.", "threshold_shift_of_all_cells_V": {"mean": -0.517, "standard_error": 0.08, "cells": 126, "mean_from_the_stack_with_no_layer": -0.257}, "r2SCAN": {"vacuum_step_hafnia_less_silica_eV": 0.124, "slab_gap_eV": 3.866, "highest_filled_state_shares": {"O": 0.96, "Si": 0.0, "Hf": 0.04, "Ta": 0.0, "Li": 0.0}, "lowest_empty_state_shares": {"O": 0.34, "Si": 0.01, "Hf": 0.06, "Ta": 0.59, "Li": 0.0}, "threshold_shift_V": -1.542, "largest_force_left_eV_per_angstrom": 0.056, "dopants": {"Li": {"effective_coordination_number": 1.78, "oxygen_bond_angstrom": 1.872, "share_of_its_oxygens_on_Si": 1.0, "share_of_its_oxygens_on_Hf": 0.0}, "Ta": {"effective_coordination_number": 4.94, "oxygen_bond_angstrom": 1.938, "share_of_its_oxygens_on_Si": 0.23, "share_of_its_oxygens_on_Hf": 0.65}}, "Si_O_Si_bridges": 43, "oxygens_on_one_Si": 11, "O_O_bonds": 0}, "structure_from_the_learned_potentials": {"cell_angstrom": [10.5, 10.5, 29.0], "elements": "O O O O O O Si O O O O O Si Si O O Si O O Si O O Si Si O O O Si O Si Si O O O O O Si O O O Si O O Si Si Si O Si Si Si Si Si O O Si Si O O O O O Si O O Si O O O O O O O Hf O Hf Hf O Hf Hf Hf O Hf O O O O O O O Hf Hf O Hf Hf O O O O Hf O O O Hf O O O O Hf O O O O O Hf O O O Hf Hf Hf O Hf O O O Hf Hf O O O O O O O O O O Hf Hf O O O Hf O O O O Ta O Li O O Li O Ta O O O O O Ta O O O Ta Ta Ta O", "tags": "110111010000111101000011111101010110011010100010111110011111100110000001211121212222122121212111212211212112111221112111122221221122122221211122111111111111111111111111", "positions_angstrom": [[6.895, 3.36, 11.185], [4.098, 9.975, 12.149], [5.738, 10.232, 6.173], [3.548, 7.205, 12.776], [2.965, 4.776, 13.221], [3.598, 2.959, 7.213], [6.43, 6.566, 7.402], [2.071, 5.922, 10.982], [1.25, 0.537, 7.287], [0.655, 1.933, 5.166], [3.642, 8.702, 6.612], [6.142, 5.999, 8.923], [6.409, 2.281, 14.422], [5.076, 6.686, 9.928], [10.048, 1.401, 8.981], [6.603, 9.51, 12.695], [0.728, 7.141, 7.803], [4.56, 5.564, 10.984], [9.621, 7.134, 5.256], [8.644, 1.46, 8.141], [10.139, 5.967, 7.56], [3.02, 0.403, 5.494], [3.301, 5.8, 12.01], [9.341, 1.935, 14.184], [9.029, 2.624, 12.739], [6.122, 0.815, 10.901], [9.351, 9.195, 15.606], [2.284, 5.172, 14.689], [0.461, 9.756, 5.061], [6.622, 8.016, 12.044], [0.999, 1.764, 8.323], [6.115, 6.94, 13.128], [2.16, 6.698, 7.15], [0.903, 7.507, 9.334], [4.932, 2.525, 9.478], [4.944, 6.432, 6.687], [1.363, 0.512, 5.67], [7.57, 2.292, 9.022], [8.083, 7.637, 11.531], [7.773, 0.113, 7.915], [3.782, 2.017, 8.442], [8.379, 9.39, 5.744], [6.96, 3.639, 13.725], [7.14, 9.61, 6.801], [4.124, 10.233, 6.551], [3.674, 7.267, 7.322], [5.551, 1.354, 13.413], [10.28, 2.947, 6.151], [1.288, 7.348, 10.888], [9.085, 6.688, 12.394], [3.099, 8.827, 12.942], [6.386, 2.245, 10.135], [0.014, 7.11, 11.809], [0.056, 8.493, 7.207], [9.87, 8.713, 5.754], [5.563, 0.194, 12.3], [1.814, 9.485, 13.649], [2.218, 8.602, 11.319], [2.261, 3.793, 15.562], [7.19, 6.851, 18.338], [9.036, 7.035, 13.941], [9.252, 5.818, 6.204], [8.962, 2.128, 6.689], [5.642, 7.973, 10.732], [7.896, 3.748, 12.401], [9.746, 4.379, 5.56], [3.961, 7.389, 8.917], [6.796, 8.162, 7.465], [7.65, 5.815, 6.609], [4.055, 0.388, 8.044], [0.745, 3.134, 7.466], [2.299, 1.895, 9.27], [5.234, 6.714, 22.409], [2.135, 4.22, 19.927], [1.595, 0.492, 18.361], [5.506, 0.557, 18.09], [5.234, 2.83, 23.882], [7.06, 8.14, 19.802], [3.484, 4.126, 23.512], [0.256, 3.288, 19.786], [1.734, 2.831, 23.885], [6.985, 9.378, 23.51], [10.484, 0.348, 22.124], [6.984, 2.877, 21.928], [6.893, 4.311, 18.076], [5.236, 8.083, 23.88], [5.234, 0.023, 23.934], [4.803, 2.508, 17.997], [3.482, 2.876, 21.927], [9.96, 6.883, 15.657], [3.484, 9.377, 23.51], [3.107, 7.683, 18.354], [6.982, 4.127, 23.512], [0.054, 8.188, 19.713], [5.382, 1.664, 20.319], [1.654, 1.689, 20.288], [3.484, 0.349, 22.12], [7.587, 9.668, 17.689], [8.732, 6.713, 22.41], [10.488, 8.127, 21.924], [8.626, 1.731, 20.381], [7.221, 1.612, 18.34], [10.484, 9.374, 23.511], [6.885, 8.194, 15.209], [3.485, 5.599, 22.123], [4.938, 7.819, 16.622], [3.918, 5.096, 17.716], [1.734, 6.713, 22.408], [9.926, 2.952, 15.306], [8.748, 5.552, 16.494], [0.913, 1.105, 16.338], [8.734, 8.082, 23.881], [8.734, 0.024, 23.939], [6.901, 3.051, 19.806], [7.803, 1.332, 14.795], [3.592, 0.355, 18.989], [10.485, 2.874, 21.93], [3.59, 8.868, 19.945], [8.856, 0.442, 18.847], [3.546, 2.612, 19.71], [0.76, 5.662, 14.744], [5.235, 1.464, 22.409], [3.485, 8.126, 21.925], [1.734, 5.272, 23.935], [5.234, 5.273, 23.937], [0.732, 9.97, 15.206], [1.734, 1.463, 22.412], [8.735, 2.832, 23.885], [8.834, 6.845, 20.274], [4.892, 4.217, 20.029], [8.73, 5.272, 23.938], [6.983, 5.599, 22.122], [1.801, 6.884, 20.32], [6.988, 8.127, 21.924], [1.734, 8.081, 23.879], [6.986, 0.351, 22.122], [1.735, 0.022, 23.937], [3.499, 5.717, 19.582], [10.483, 4.127, 23.514], [5.003, 7.063, 20.28], [10.313, 1.831, 18.422], [0.202, 4.297, 17.888], [8.736, 1.464, 22.413], [10.482, 5.599, 22.124], [8.706, 9.355, 20.072], [3.263, 6.334, 15.32], [2.238, 2.474, 17.957], [5.372, 4.158, 17.002], [5.564, 9.468, 19.452], [3.432, 9.624, 10.266], [10.096, 7.026, 18.052], [1.184, 7.981, 15.915], [2.409, 4.238, 7.126], [10.445, 9.748, 18.245], [7.474, 9.782, 15.815], [5.554, 2.785, 15.649], [10.218, 0.653, 13.95], [1.688, 9.492, 19.936], [5.791, 0.134, 16.157], [3.984, 8.682, 14.514], [3.062, 8.128, 16.472], [8.628, 5.147, 12.123], [5.73, 5.421, 15.582], [8.812, 4.211, 19.7], [8.678, 5.705, 18.363], [0.882, 3.032, 16.64], [5.257, 7.095, 14.858], [2.605, 9.913, 16.747]]}, "structure_after_r2SCAN": {"cell_angstrom": [10.5, 10.5, 29.0], "elements": "O O O O O O Si O O O O O Si Si O O Si O O Si O O Si Si O O O Si O Si Si O O O O O Si O O O Si O O Si Si Si O Si Si Si Si Si O O Si Si O O O O O Si O O Si O O O O O O O Hf O Hf Hf O Hf Hf Hf O Hf O O O O O O O Hf Hf O Hf Hf O O O O Hf O O O Hf O O O O Hf O O O O O Hf O O O Hf Hf Hf O Hf O O O Hf Hf O O O O O O O O O O Hf Hf O O O Hf O O O O Ta O Li O O Li O Ta O O O O O Ta O O O Ta Ta Ta O", "tags": "110111010000111101000011111101010110011010100010111110011111100110000001211121212222122121212111212211212112111221112111122221221122122221211122111111111111111111111111", "positions_angstrom": [[6.928, 3.432, 11.13], [4.15, 10.047, 12.123], [5.738, 10.232, 6.173], [3.56, 7.296, 12.748], [3.022, 4.86, 13.229], [3.602, 2.934, 7.173], [6.43, 6.566, 7.402], [2.112, 5.985, 10.978], [1.25, 0.537, 7.287], [0.655, 1.933, 5.166], [3.642, 8.702, 6.612], [6.142, 5.999, 8.923], [6.454, 2.39, 14.401], [5.098, 6.721, 9.929], [10.048, 1.399, 8.975], [6.662, 9.595, 12.641], [0.728, 7.141, 7.803], [4.599, 5.618, 11.001], [9.621, 7.134, 5.256], [8.644, 1.46, 8.141], [10.139, 5.967, 7.56], [3.02, 0.403, 5.494], [3.336, 5.878, 12.016], [9.397, 2.055, 14.156], [9.069, 2.717, 12.699], [6.142, 0.892, 10.879], [9.429, 9.272, 15.548], [2.347, 5.292, 14.684], [0.461, 9.756, 5.061], [6.659, 8.094, 12.007], [0.999, 1.764, 8.323], [6.143, 7.049, 13.107], [2.16, 6.698, 7.15], [0.926, 7.523, 9.32], [4.94, 2.567, 9.438], [4.944, 6.432, 6.687], [1.363, 0.512, 5.67], [7.57, 2.319, 8.983], [8.11, 7.701, 11.475], [7.773, 0.113, 7.915], [3.787, 2.023, 8.426], [8.379, 9.39, 5.744], [6.983, 3.736, 13.664], [7.14, 9.61, 6.801], [4.124, 10.233, 6.551], [3.674, 7.267, 7.322], [5.61, 1.432, 13.4], [10.28, 2.947, 6.151], [1.33, 7.412, 10.877], [9.112, 6.756, 12.345], [3.149, 8.916, 12.941], [6.396, 2.309, 10.106], [0.046, 7.179, 11.779], [0.056, 8.493, 7.207], [9.87, 8.713, 5.754], [5.607, 0.276, 12.286], [1.858, 9.588, 13.619], [2.247, 8.679, 11.281], [2.318, 3.927, 15.571], [7.268, 7.0, 18.329], [9.054, 7.088, 13.892], [9.252, 5.818, 6.204], [8.962, 2.128, 6.689], [5.67, 8.032, 10.69], [7.928, 3.826, 12.349], [9.746, 4.379, 5.56], [3.961, 7.389, 8.917], [6.796, 8.162, 7.465], [7.65, 5.815, 6.609], [4.055, 0.388, 8.044], [0.745, 3.134, 7.466], [2.308, 1.915, 9.25], [5.318, 6.897, 22.396], [2.203, 4.385, 19.894], [1.68, 0.63, 18.334], [5.579, 0.702, 18.056], [5.318, 3.013, 23.869], [7.131, 8.286, 19.793], [3.568, 4.309, 23.499], [0.331, 3.434, 19.773], [1.818, 3.014, 23.871], [7.069, 9.56, 23.496], [10.568, 0.53, 22.11], [7.068, 3.06, 21.914], [6.965, 4.444, 18.057], [5.32, 8.266, 23.867], [5.318, 0.206, 23.921], [4.868, 2.649, 17.98], [3.566, 3.059, 21.914], [10.014, 7.019, 15.594], [3.568, 9.56, 23.496], [3.185, 7.856, 18.329], [7.066, 4.31, 23.499], [0.141, 8.35, 19.703], [5.454, 1.838, 20.302], [1.734, 1.851, 20.272], [3.568, 0.532, 22.107], [7.71, 9.808, 17.632], [8.816, 6.896, 22.397], [10.572, 8.31, 21.91], [8.722, 1.906, 20.358], [7.289, 1.746, 18.338], [10.568, 9.557, 23.498], [6.968, 8.303, 15.188], [3.569, 5.782, 22.11], [5.011, 7.958, 16.604], [3.988, 5.256, 17.691], [1.818, 6.896, 22.394], [9.984, 3.083, 15.266], [8.821, 5.716, 16.479], [0.96, 1.225, 16.326], [8.818, 8.265, 23.868], [8.818, 0.206, 23.926], [6.986, 3.201, 19.792], [7.862, 1.468, 14.767], [3.674, 0.492, 18.949], [10.569, 3.057, 21.917], [3.673, 9.039, 19.932], [8.932, 0.588, 18.839], [3.612, 2.778, 19.692], [0.829, 5.804, 14.683], [5.319, 1.646, 22.396], [3.569, 8.309, 21.912], [1.818, 5.455, 23.922], [5.318, 5.456, 23.923], [0.799, 10.094, 15.191], [1.818, 1.646, 22.398], [8.819, 3.015, 23.872], [8.909, 7.013, 20.26], [4.955, 4.39, 19.993], [8.814, 5.455, 23.925], [7.067, 5.782, 22.109], [1.892, 7.065, 20.303], [7.072, 8.31, 21.911], [1.818, 8.264, 23.866], [7.07, 0.534, 22.109], [1.819, 0.205, 23.924], [3.571, 5.882, 19.562], [10.567, 4.31, 23.501], [5.087, 7.24, 20.26], [10.39, 1.977, 18.403], [0.267, 4.434, 17.867], [8.82, 1.647, 22.4], [10.566, 5.782, 22.111], [8.778, 9.52, 20.06], [3.334, 6.445, 15.313], [2.303, 2.612, 17.936], [5.432, 4.283, 17.003], [5.668, 9.633, 19.414], [3.528, 9.612, 10.273], [10.2, 7.163, 18.062], [1.254, 8.101, 15.888], [2.43, 4.225, 7.1], [10.527, 9.887, 18.231], [7.555, 9.904, 15.777], [5.62, 2.902, 15.635], [10.266, 0.763, 13.938], [1.773, 9.66, 19.929], [5.877, 0.254, 16.124], [4.039, 8.781, 14.479], [3.126, 8.26, 16.446], [8.657, 5.221, 12.041], [5.822, 5.528, 15.565], [8.896, 4.382, 19.682], [8.768, 5.868, 18.353], [0.927, 3.16, 16.629], [5.346, 7.2, 14.878], [2.674, 10.049, 16.693]]}, "run_times": ["melt and quench of 2 cells with the learned potential PET-MAD, 64 runs (168 atoms): 2,199 to 11,601 s each on 4 vCPUs (AMD EPYC, Intel Xeon).", "r²SCAN relaxation, 127 runs (168 atoms): 124 to 690 s each on 16 vCPUs (AMD EPYC, Intel Xeon).", "HSE06 single point, 4 runs (168 atoms): 436 to 1,161 s each on 16 vCPUs (AMD EPYC, Intel Xeon)."]}